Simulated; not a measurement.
{"formula": "Ti3ZnGa2", "space_group": "P4/mmm", "property": "relaxed structure and formation energy", "method": {"name": "r²SCAN", "program": "dft", "known_error": "On alloys and other crystals with few anions or none in our tests, it missed measured formation enthalpies by 0.05 eV per atom and volumes by 1.5% on average. Its competing phases and elements may have used any of our builds. Put on one zero, their energies agreed within 0.13 meV per atom in nine of ten, but about one magnetic run in fifty ended in another state."}, "notes": ["A learned potential took the relaxation's first steps, and DFT finished it. No distortion of lower symmetry was looked for, except any that an order of spins or orbitals brings, so the crystal may be unstable against one.", "The hull is built from a list of measured and predicted phases of these elements, in the same method. Most of those were relaxed by a learned potential and then loosely by DFT, which in a few left the potential's cell as it was.", "In our tests the cohesive energies of 22 transition metals missed by 0.4 eV per atom on average, and a compound carries its elements' errors in proportion.", "The states at the Fermi level are averaged over about 0.1 eV.", "A label such as Ti1 counts that element's sites, in the structure's order.", "The formation energy is relative to ω-Ti (lower in r²SCAN than its usual form), hcp Zn and α-Ga.", "Our list of phases has no other structure of this formula, so none was compared.", "r²SCAN can give a metal moments that are too large, or that the real one lacks, and can choose the wrong order."], "caution": "Some of these results are doubtful; see the notes after them.", "structure": {"cell": {"a": 2.799, "c": 11.864}, "sites": [["Ti", "1a", 0, 0, 0], ["Ti", "2g", 0, 0, 0.3342], ["Zn", "1d", 0.5, 0.5, 0.5], ["Ga", "2h", 0.5, 0.5, 0.1662]], "relaxed_in": "r²SCAN", "before_relaxation": {"source": "a calculated one from the Alexandria database", "space_group": "P4/mmm", "cell": {"a": 2.813, "c": 11.846}, "sites": [["Ti", "1a", 0, 0, 0], ["Ti", "2g", 0, 0, 0.3332], ["Zn", "1d", 0.5, 0.5, 0.5], ["Ga", "2h", 0.5, 0.5, 0.1674]]}}, "values": {"formation_energy_eV_per_atom": -0.439, "energy_above_hull_meV_per_atom": 24, "cohesive_energy_eV_per_atom": 3.97, "band_gap_eV": 0.0, "states_at_fermi_level_per_eV_per_atom": 0.45, "unenhanced_sommerfeld_coefficient_mJ_per_K2_per_mol_of_atoms": 1.05, "density_g_per_cm3": 6.23, "volume_Å3_per_atom": 15.49, "magnetic_order": "antiferromagnetic", "kind_of_order_is_decided_in_this_method": false, "net_moment_μB_per_formula_unit": 0.0, "dimensions_of_bonding": 3, "is_polar": false, "nearest_neighbours_Å": {"Ti–Ga": 2.79, "Ti–Zn": 2.79}, "neighbours": {"Ti1": "8 Ga at 2.79 Å and 4 Ti at 2.80 Å [cuboctahedron]", "Ti2": "4 Zn at 2.79 Å, 4 Ti at 2.80 Å and 4 Ga at 2.81 Å [cuboctahedron]", "Zn": "8 Ti at 2.79 Å and 4 Zn at 2.80 Å [cuboctahedron]", "Ga": "8 Ti (4 at 2.79 and 4 at 2.81 Å) and 4 Ga at 2.80 Å [cuboctahedron]"}, "shortest_distances_of_other_pairs_Å": {"Zn–Ga": 3.96}, "lowest_mixture_of_other_formulas": [{"formula": "Ti5Ga3", "space_group": "I4/mcm", "share_of_atoms": 0.667, "formation_energy_eV_per_atom": -0.507, "structure_is_from": "the Materials Project"}, {"formula": "TiZn2Ga", "space_group": "P4/mmm", "share_of_atoms": 0.333, "formation_energy_eV_per_atom": -0.374, "structure_is_by_analogy": true}], "energy_above_that_mixture_meV_per_atom": 24}, "notes_on_the_results": {"notes": ["The relaxed crystal is itself among the listed phases, one from Alexandria.", "The magnetic order is undecided, since the lowest states are too close to rank with confidence."]}, "run_times": {"relaxation_and_ground_state": ["The learned potential PET-MAD, first guess at the structure, which DFT may not use (6 atoms): 11 s on 4 vCPUs (AMD EPYC).", "r²SCAN single point, 14 runs: from 8 s (6 atoms, 484 k-points, light settings) to 57 s (12 atoms, 256 k-points, spin-polarised, light settings) on 4 vCPUs (AMD EPYC), summing to 6.0 min.", "r²SCAN single point, 9 runs (spin-polarised): from 10 s (12 atoms, 256 k-points, light settings) to 62 s (24 atoms, 400 k-points) on 16 vCPUs (AMD EPYC), summing to 3.5 min.", "r²SCAN relaxation, 6 runs (spin-polarised): from 8 s (6 atoms, 392 k-points, 5 steps) to 78 s (24 atoms, 400 k-points, 5 steps) on 16 vCPUs (AMD EPYC), summing to 3.9 min.", "r²SCAN single point with band energies, 2 runs (12 atoms, 800 k-points, bands at 147 k-points, spin-polarised): 29 to 36 s each on 16 vCPUs (AMD EPYC).", "Together these used 2.7 vCPU-hours."]}}